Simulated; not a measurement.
{"formula": "Li2PbMg3O6", "space_group": "C2/m", "property": "band gap under pressure", "method": {"name": "r²SCAN, from cells of slightly less and more volume with the shape and atoms relaxed, at 0 K", "program": "dft", "known_error": "In our tests of r²SCAN on nine mostly stiff crystals without moments, the gap's dE/d ln V was on average 1.0 eV from the measured one and its dE/dP 7 meV per GPa, though a soft crystal's error per GPa can be many times that."}, "notes": ["The slopes leave out spin–orbit coupling, which can change them.", "The remaining notes are on the crystal's structure and ground state.", "The gap in r²SCAN is typically 20 to 30% too narrow, by our tests."], "structure": {"cell": {"a": 5.248, "b": 9.088, "c": 5.288, "beta": 109.15}, "sites": [["Li", "4g", 0, 0.3354, 0], ["Pb", "2a", 0, 0, 0], ["Mg", "2d", 0, 0.5, 0.5], ["Mg", "4h", 0, 0.172, 0.5], ["O", "4i", 0.2401, 0, 0.7382], ["O", "8j", 0.2465, 0.3359, 0.7329]], "relaxed_in": "r²SCAN", "starting_structure": "a calculated one from the Alexandria database"}, "values": {"gap_slope_with_pressure_meV_per_GPa": 41.9, "gap_slope_with_log_volume_eV": -5.41, "least_direct_gap_slope_with_log_volume_eV": -5.86, "hydrostatic_bulk_modulus_GPa": 129}, "ground_state": {"method": "r²SCAN", "program": "dft", "energy_above_hull_meV_per_atom": 8, "band_gap_eV": 2.62, "band_gap_with_spin_orbit_eV": 2.64, "magnetic_order": "none"}, "notes_on_the_results": {"notes": ["With 2% less and more volume (steps of 0.02 in ln V), and the shape and atoms relaxed, the pressure changes by +2.70 and −2.47 GPa, which is a bulk modulus of 129 GPa. Each 1% of volume changes a by 0.36%, b by 0.33% and c by 0.33%, and the angles too.", "The r²SCAN gap changes by +110 meV when squeezed and by −107 meV when stretched, so dE/d ln V is −5.41 eV and dE/dP is 41.9 meV per GPa.", "The least direct gap changes by +119 meV when squeezed and by −115 meV when stretched, so its dE/d ln V is −5.86 eV and its dE/dP is 45.4 meV per GPa."]}, "run_times": {"this_property": ["r²SCAN relaxation in a fixed cell, 7 runs (12 atoms, 288 k-points): from 9 s to 19 s (both of those: 4 steps) on 16 vCPUs (Intel Xeon), summing to 91 s.", "r²SCAN single point with band energies, 3 runs (12 atoms, bands at 76 k-points): from 14 s (100 k-points) to 14 s (84 k-points) on 4 vCPUs (Intel Xeon), summing to 42 s.", "Together these used 27 vCPU-minutes."]}}